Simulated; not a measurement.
{"formula": "C12H20MnN6O8S2", "space_group": "C2/m", "property": "magnetic ground state among collinear orders", "method": {"name": "r²SCAN+rVV10", "program": "dft", "known_error": "On insulators without a U in our tests, it told rightly whether a magnet has a net moment or is an antiferromagnet in 124 of 135, missed measured ordered moments by 0.4 μB on average, and gave an order to 9 of 22 that really have none. Its competing phases and elements may have used any of our builds. Put on one zero, their energies agreed within 0.13 meV per atom in nine of ten, but about one magnetic run in fifty ended in another state."}, "notes": ["The moments are spins alone, and a site's is that within a sphere whose radius is about 0.4 of its atom's shortest bond.", "Without a U, the gap in r²SCAN+rVV10 of a compound with moments on an open d shell can be several times too narrow."], "caution": "Some of these results are doubtful; see the notes after them.", "structure": {"cell": {"a": 16.832, "b": 6.565, "c": 10.025, "beta": 113.36}, "sites": [["Mn", "2a", 0, 0, 0], ["C", "4i", 0.1021, 0, 0.4626], ["C", "4i", 0.1841, 0, 0.5924], ["C", "4i", 0.2105, 0, 0.188], ["C", "4i", 0.2519, 0, 0.8477], ["C", "4i", 0.2648, 0, 0.5882], ["C", "4i", 0.3317, 0, 0.842], ["O", "4i", 0.1037, 0, 0.7309], ["O", "4i", 0.4129, 0, 0.702], ["O", "8j", 0.0333, 0.2398, 0.8776], ["N", "4i", 0.1343, 0, 0.1448], ["N", "4i", 0.1788, 0, 0.7249], ["N", "4i", 0.3379, 0, 0.7115], ["H", "4i", 0.1142, 0, 0.3637], ["H", "4i", 0.244, 0, 0.9495], ["H", "4i", 0.275, 0, 0.4879], ["H", "4i", 0.3909, 0, 0.9388], ["H", "8j", 0.0129, 0.3249, 0.1911], ["H", "8j", 0.0664, 0.185, 0.8247], ["H", "8j", 0.0637, 0.1335, 0.4642], ["S", "4i", 0.3152, 0, 0.2479]], "relaxed_in": "r²SCAN+rVV10", "starting_structure": "a measured one from the Crystallography Open Database"}, "values": {"magnetic_order": "ferromagnetic", "kind_of_order_is_decided_in_this_method": false, "net_moment_μB_per_formula_unit": 5.0, "magnetisation_T": 0.11, "site_moments_μB": {"Mn": 4.21}, "list_of_orders": [{"order": "spins opposed in none of the Mn–Mn pairs at 6.57 Å, all at 9.03 Å and none at 10.02 Å", "energy_meV_per_magnetic_atom": -0.3}, {"order": "spins opposed in none of the Mn–Mn pairs at 6.57 Å, all at 9.03 Å and all at 10.02 Å", "energy_meV_per_magnetic_atom": -0.3}, {"order": "spins opposed in all of the Mn–Mn pairs at 6.57 Å, half at 9.03 Å and none at 10.02 Å", "energy_meV_per_magnetic_atom": -0.3}, {"order": "spins opposed in all of the Mn–Mn pairs at 6.57 Å, half at 9.03 Å and all at 10.02 Å", "energy_meV_per_magnetic_atom": -0.3}, {"order": "parallel spins", "energy_meV_per_magnetic_atom": 0}]}, "ground_state": {"method": "r²SCAN+rVV10", "program": "dft", "energy_above_hull_meV_per_atom": 324}, "notes_on_the_results": {"notes": ["By their coarse meshes of k-points, the list's energies can be several meV off.", "The lowest orders that were compared lie within 1 meV per magnetic atom of each other, so in this method the crystal would order only below about 10 K, if at all, unless other pairs of spins couple more strongly.", "Its volume ends 7% smaller than in the measured structure from which it began. The calculation leaves out thermal and zero-point expansion.", "The magnetic order is undecided, since the lowest states are too close to rank with confidence. One of them has opposed spins and no net moment, and the values are for another.", "No state is clearly lower than this one, of those found from six collinear starts. The list's distances and energies, per Mn, are from rougher runs with fewer k-points, on the structure relaxed from parallel spins. With the full k-points, and relaxed only where that promised a gain, the best other state lies 0.3 meV per Mn lower. That is so slight that parallel spins are shown by convention. The list leaves out further states, from 0.0 up.", "Holding a net 1 μB per Mn in place of 5 costs 2.2 eV with no atom moved, so that wasn't relaxed. Holding a net 3 μB per Mn in place of 5 costs 1.7 eV with no atom moved, so that wasn't relaxed."]}}